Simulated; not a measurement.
{"formula": "EuTiSiO5", "space_group": "C2/c", "property": "relaxed structure and formation energy", "method": {"name": "r²SCAN", "program": "dft", "known_error": "On oxides and halides in our tests, it missed measured formation enthalpies by 0.07 eV per atom and volumes by 1% on average. Its competing phases and elements may have used any of our builds. Put on one zero, their energies agreed within 0.13 meV per atom in nine of ten, but about one magnetic run in fifty ended in another state."}, "notes": ["A learned potential took the relaxation's first steps, and DFT finished it. No distortion of lower symmetry was looked for, except any that an order of spins or orbitals brings, so the crystal may be unstable against one.", "The hull is built from a list of measured and predicted phases of these elements, in the same method. Most of those were relaxed by a learned potential and then loosely by DFT, which in a few left the potential's cell as it was.", "In our tests the cohesive energies of 22 transition metals missed by 0.4 eV per atom on average, and a compound carries its elements' errors in proportion.", "A label such as O1 counts that element's sites, in the structure's order.", "Our list of phases has no other structure of this formula, so none was compared.", "r²SCAN can make the volume of a compound of divalent Eu 5% too small.", "r²SCAN can choose the wrong magnetic order, or give one to a crystal that really has none."], "values": {"formation_energy_eV_per_atom": -3.312, "energy_above_hull_meV_per_atom": 0, "cohesive_energy_eV_per_atom": 6.53, "band_gap_eV": 0.11, "gap_is_direct": false, "least_direct_gap_eV": 0.13, "density_g_per_cm3": 5.31, "volume_Å3_per_atom": 12.04, "magnetic_order": "ferromagnetic", "kind_of_order_is_decided_in_this_method": true, "net_moment_μB_per_formula_unit": 7.0, "dimensions_of_bonding": 3, "is_polar": false, "nearest_neighbours_Å": {"Si–O": 1.64, "Ti–O": 1.87, "Eu–O": 2.36}, "neighbours": {"Eu": "9 O (7 at 2.36 to 2.63 and 2 at 3.23 Å) and 1 Si at 3.13 Å [2 more O at 3.60 Å]", "Ti": "6 O (2 at 1.87, 2 at 2.04 and 2 at 2.06 Å) [TiO₆ octahedron, uneven bonds]", "Si": "4 O at 1.64 Å [SiO₄ tetrahedron, angles 105 to 113°]", "O1": "2 Ti at 1.87 Å (143° apart) and 1 Eu at 2.36 Å", "O2": "1 Si at 1.64 Å, 1 Ti at 2.06 Å (Si–O–Ti 128°) and 2 Eu at 2.49 and 2.63 Å", "O3": "1 Si at 1.64 Å, 1 Ti at 2.04 Å (Si–O–Ti 144°) and 2 Eu at 2.49 and 3.23 Å"}, "shortest_distances_of_other_pairs_Å": {"Ti–Si": 3.33, "Eu–Ti": 3.43, "Ti–Ti": 3.54, "Si–Si": 3.96}, "lowest_mixture_of_other_formulas": [{"formula": "Eu4Ti5Si4O22", "space_group": "C2/m", "share_of_atoms": 0.875, "formation_energy_eV_per_atom": -3.317, "structure_is_by_analogy": true}, {"formula": "EuSiO3", "space_group": "C2/c", "share_of_atoms": 0.125, "formation_energy_eV_per_atom": -3.201, "structure_is_by_analogy": true}], "energy_above_that_mixture_meV_per_atom": -10}, "structure": {"cell": {"a": 6.658, "b": 8.908, "c": 7.076, "beta": 113.39}, "sites": [["Eu", "4e", 0, 0.332, 0.25], ["Ti", "4a", 0, 0, 0], ["Si", "4e", 0, 0.6832, 0.25], ["O", "4e", 0, 0.0669, 0.25], ["O", "8f", 0.0982, 0.2122, 0.6159], ["O", "8f", 0.1846, 0.4289, 0.9095]], "relaxed_in": "r²SCAN", "before_relaxation": {"source": "a guess, made by putting other elements into another crystal's structure, and relaxing or resizing it with learned potentials", "space_group": "C2/c", "cell": {"a": 6.683, "b": 8.875, "c": 7.113, "beta": 113.68}, "sites": [["Eu", "4e", 0, 0.3316, 0.25], ["Ti", "4a", 0, 0, 0], ["Si", "4e", 0, 0.6829, 0.25], ["O", "4e", 0, 0.0665, 0.25], ["O", "8f", 0.098, 0.2129, 0.616], ["O", "8f", 0.1848, 0.4292, 0.9095]]}}, "notes_on_the_results": {"notes": ["Through its 9 O, Eu shares edges with 4 Eu, 4 Ti and 3 Si, and corners with 2 Ti and 2 Si. Through its 6 O, Ti shares edges with 4 Eu, and corners with 2 Eu, 2 Ti (Ti–O–Ti 143°) and 4 Si. Through its 4 O, Si shares edges with 3 Eu, and corners with 2 Eu and 4 Ti.", "The formation energy is relative to distorted bcc Eu (antiferromagnetic in r²SCAN), ω-Ti (lower in r²SCAN than its usual form), diamond Si and O₂ molecules.", "The relaxed crystal is itself among the listed phases, one built by analogy with a form of CaTiSiO₅.", "The band gap is indirect, from the zone-boundary point k = (0, 1, 0) to Γ. Both edges of the gap belong to the majority spin. The least direct gap within one spin lies at Γ. r²SCAN puts europium's filled 4f states too high, so the real gap may be much wider than r²SCAN's. Here k is in the reciprocal axes of the conventional cell."]}, "run_times": {"relaxation_and_ground_state": ["The learned potential PET-OMat, first guess at the structure, which DFT may not use (16 atoms): 11 s on 4 vCPUs (AMD EPYC).", "r²SCAN single point (16 atoms, 48 k-points, spin-polarised): 24 s on 4 vCPUs (Intel Xeon).", "r²SCAN single point, 18 runs (spin-polarised): from 6 s (16 atoms, 96 k-points, light settings) to 88 s (32 atoms, 120 k-points) on 16 vCPUs, summing to 7.9 min.", "r²SCAN relaxation, 2 runs (spin-polarised, 6 steps): 22 s (16 atoms, 96 k-points) and 91 s (32 atoms, 50 k-points) on 16 vCPUs (Intel Xeon).", "r²SCAN single point with band energies, 3 runs (16 atoms, 240 k-points, spin-polarised): from 22 s (bands at 15 k-points) to 53 s (bands at 189 k-points) on 16 vCPUs (Intel Xeon), summing to 1.7 min.", "Together these used 3.1 vCPU-hours."]}}